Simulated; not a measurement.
{"formula": "Ba2ScTaS6", "space_group": "P2_1/c", "property": "band gap under pressure", "method": {"name": "r²SCAN, from cells of slightly less and more volume with the shape and atoms relaxed, at 0 K", "program": "dft", "known_error": "In our tests of r²SCAN on nine mostly stiff crystals without moments, the gap's dE/d ln V was on average 1.0 eV from the measured one and its dE/dP 7 meV per GPa, though a soft crystal's error per GPa can be many times that."}, "notes": ["The slopes leave out spin–orbit coupling, which can change them."], "caution": "Some of these results are doubtful; see the notes after them.", "values": {"gap_slope_with_pressure_meV_per_GPa": null, "gap_slope_with_log_volume_eV": null, "least_direct_gap_slope_with_log_volume_eV": null, "hydrostatic_bulk_modulus_GPa": 75.6}, "structure": {"cell": {"a": 6.964, "b": 6.979, "c": 12.07, "beta": 125.14}, "sites": [["Ba", "4e", 0.2567, 0.0372, 0.7497], ["Sc", "2a", 0, 0, 0], ["Ta", "2d", 0.5, 0, 0.5], ["S", "4e", 0.2014, 0.0016, 0.2559], ["S", "4e", 0.2531, 0.712, 0.0289], ["S", "4e", 0.3163, 0.2224, 0.0278]], "relaxed_in": "r²SCAN", "starting_structure": "a calculated one from the Open Quantum Materials Database"}, "ground_state": {"method": "r²SCAN", "program": "dft", "energy_above_hull_meV_per_atom": 19, "band_gap_eV": 1.09, "band_gap_with_spin_orbit_eV": 1.01, "magnetic_order": "none"}, "notes_on_the_results": {"notes": ["With 2% less and more volume (steps of 0.02 in ln V), and the shape and atoms relaxed, the pressure changes by +1.58 and −1.45 GPa, which is a bulk modulus of 75.6 GPa. Each 1% of volume changes a by 0.31%, b by 0.39% and c by 0.30%, and the angles too.", "The r²SCAN gap changes by −19 meV when squeezed and by +10 meV when stretched. Those make no single slope. The squeezed side alone gives a dE/d ln V of 0.94 eV and the stretched side 0.51, and neither counts as a result.", "The least direct gap changes by −38 meV when squeezed and by +17 meV when stretched. Those make no single slope. The squeezed side alone gives a dE/d ln V of 1.88 eV and the stretched side 0.86, and neither counts as a result.", "The remaining notes are on the crystal's structure and ground state.", "At its size, the gap in r²SCAN is typically 20 to 40% too narrow, by our tests, and can be under half the real one."]}, "run_times": {"this_property": ["r²SCAN relaxation in a fixed cell, 9 runs (20 atoms, 90 k-points): from 23 s (3 steps) to 31 s (4 steps) on 16 vCPUs (AMD EPYC), summing to 3.8 min.", "r²SCAN single point with band energies, 3 runs (20 atoms, 24 k-points): from 10 s (bands at 38 k-points) to 13 s (bands at 39 k-points) on 16 vCPUs (AMD EPYC), summing to 36 s.", "Together these used 71 vCPU-minutes."]}}